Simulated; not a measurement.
{"formula": "C10H11N3OS", "space_group": "P-1", "property": "effective masses", "method": {"name": "r²SCAN+rVV10 without spin–orbit coupling or phonons, as the bare bands' conductivity masses, averaged over each edge's carriers at 300 K", "program": "The DFT code and BoltzTraP2 26.3.1"}, "notes": ["A carrier's mass is the harmonic mean over directions.", "The distance to the next band is the least at one k-point, among the states within 0.1 eV of the edge.", "A density-of-states mass gives the effective density of states at 300 K, and can lie under the conductivity mass where a band isn't parabolic.", "Values are capped at 50 mₑ. A heavier mass is only rough, and the interpolation's noise can make it far too light.", "Coordinates of k are in the reciprocal axes of the conventional cell.", "The remaining notes are on the crystal's structure and ground state.", "In a crystal of molecules, the gap in r²SCAN+rVV10 was typically 35 to 45% narrower than by G₀W₀ in our tests."], "values": {"electron_mass_mₑ": 6.3, "electron_masses_by_direction_mₑ": {"along a": 2.2, "at 8° from the normal to the ac plane": "over 50", "at 20° from the normal to the ab plane": "over 50"}, "electron_density_of_states_mass_mₑ": 10, "effective_density_of_conduction_states_at_300_K_per_cm3": 8.3e+20, "conduction_bottom_at": "zone-boundary point k = (0, 0, 0.5)", "distance_to_the_next_conduction_band_eV": 0.39, "hole_mass_mₑ": 19, "hole_masses_by_direction_mₑ": {"at 14° from the normal to the bc plane": 11, "at 14° from c": 28, "at 21° from the normal to the ac plane": 35}, "hole_density_of_states_mass_mₑ": 16, "effective_density_of_valence_states_at_300_K_per_cm3": 1.6e+21, "valence_top_at": "zone-boundary point k = (0.5, 0, −0.5)", "distance_to_the_next_valence_band_eV": 0.0}, "structure": {"cell": {"a": 7.638, "b": 8.76, "c": 9.221, "alpha": 114.67, "beta": 110.93, "gamma": 94.53}, "sites": [["C", "2i", 0.0663, 0.4167, 0.323], ["C", "2i", 0.0817, 0.2912, 0.8905], ["C", "2i", 0.0967, 0.8606, 0.8382], ["C", "2i", 0.1547, 0.0504, 0.9096], ["C", "2i", 0.2276, 0.2108, 0.5611], ["C", "2i", 0.2589, 0.4, 0.0314], ["C", "2i", 0.2467, 0.2198, 0.406], ["C", "2i", 0.3347, 0.1487, 0.0536], ["C", "2i", 0.3871, 0.327, 0.1147], ["C", "2i", 0.3873, 0.1395, 0.6447], ["H", "2i", 0.0226, 0.6577, 0.1791], ["H", "2i", 0.0846, 0.1269, 0.5147], ["H", "2i", 0.2342, 0.3405, 0.6569], ["H", "2i", 0.2629, 0.0972, 0.3194], ["H", "2i", 0.2947, 0.5383, 0.0736], ["H", "2i", 0.3708, 0.3263, 0.4518], ["H", "2i", 0.3614, 0.0013, 0.5557], ["H", "2i", 0.4308, 0.0865, 0.1142], ["H", "2i", 0.3937, 0.1533, 0.7697], ["H", "2i", 0.4696, 0.7922, 0.3291], ["H", "2i", 0.5261, 0.4063, 0.2261], ["O", "2i", 0.1087, 0.6036, 0.8006], ["N", "2i", 0.0298, 0.1196, 0.8294], ["N", "2i", 0.0768, 0.254, 0.2984], ["N", "2i", 0.2124, 0.7808, 0.9026], ["S", "2i", 0.2258, 0.6077, 0.4666]], "relaxed_in": "r²SCAN+rVV10", "starting_structure": "a measured one from the Crystallography Open Database"}, "ground_state": {"method": "r²SCAN+rVV10", "program": "dft", "energy_above_hull_meV_per_atom": 263, "magnetic_order": "none"}, "notes_on_the_results": {"notes": ["Electrons, whose edge lies at the zone-boundary point k = (0, 0, 0.5): 2.17 mₑ along a, 120 at 8° from the normal to the ac plane and 350 at 20° from the normal to the ab plane, with a harmonic mean of 6.34. Their density-of-states mass, with all bands and valleys, is 10.3 mₑ. At the edge's own wavevector, the next band lies 0.61 eV higher. Among the states within 0.1 eV of the edge, that vertical distance falls to about 0.39 eV."], "on_the_method": {"known_error": "We have no test on crystals of molecules or on bands as narrow as its electrons' and holes', whose masses depend strongly on the functional, and whose real carriers often hop as small polarons."}}, "run_times": {"this_property": ["r²SCAN+rVV10 single point with band energies, 5 runs (52 atoms, 3×3×3 k-mesh): from 6 s (bands at 2 k-points) to 35 s (bands at 320 k-points) on 16 vCPUs, summing to 1.9 min.", "BoltzTraP2, band interpolation and Boltzmann transport (52 atoms, 6 bands, 329 irreducible k-points): 4 s on 4 vCPUs (AMD EPYC).", "Together these used 30 vCPU-minutes."]}}